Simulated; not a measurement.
{"formula": "LiCd3", "space_group": "P6_3/mmc", "property": "electric field gradients and quadrupole couplings", "method": {"name": "r²SCAN", "program": "dft", "known_error": "In our tests on 74 crystals, 83 quadrupole couplings of various elements lay typically 10% from the measured ones, and within 25% four times in five, though small ones can be far off."}, "notes": ["The gradients are for atoms at rest. Vzz is the tensor's principal value of largest size. A coupling is the size of eQVzz/h, for the isotope's tabulated quadrupole moment Q (Stone, IAEA, INDC(NDS)-0833, 2021)."], "caution": "Some of these results are doubtful; see the notes after them.", "values": {"sites": {"Li": {"Vzz_1e21_V_per_m2": 0.01}, "Cd": {"Vzz_1e21_V_per_m2": -0.87, "asymmetry": 0.48}}}, "structure": {"cell": {"a": 6.117, "c": 4.834}, "sites": [["Li", "2c", "1/3", "2/3", 0.25], ["Cd", "6h", 0.8305, 0.661, 0.25]], "relaxed_in": "r²SCAN", "starting_structure": "a calculated one from the Materials Project"}, "ground_state": {"method": "r²SCAN", "program": "dft", "energy_above_hull_meV_per_atom": 0, "magnetic_order": "none"}, "notes_on_the_results": {"notes": ["At Cd, a coarser mesh of k-points may change the gradient by up to a quarter, or by 0.04 × 10²¹ V/m² where it is small.", "At Li the asymmetry comes out as 0.00, with Vzz along c, and 7Li's coupling and highest NQR line as 0.0066 and 0.0033 MHz. Only Vzz is given as a value, and it shows only that the gradient is near zero, since in a metal so small a one may be mostly the k-mesh's noise."]}, "run_times": {"this_property": ["r²SCAN single point with electric field gradients (8 atoms, 3,332 k-points): 12 s on 16 vCPUs (Intel Xeon).", "r²SCAN single point with electric field gradients (8 atoms, 1,573 k-points): 25 s on 4 vCPUs (Intel Xeon).", "Together these used 4.9 vCPU-minutes."]}}